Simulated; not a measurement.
{"formula": "Sc2InS4", "space_group": "Fd-3m", "property": "plasma frequency and Fermi velocity", "method": {"name": "r²SCAN", "program": "The DFT code and BoltzTraP2 26.3.1", "known_error": "In our tests on 28 metals, its plasma frequencies missed the measured ones by 13% in the median and were mostly too high, most of all in the magnets Fe and FeSn, at 1.7 and 2.6 times the measured."}, "notes": ["BoltzTraP2 interpolated the bands from 72 irreducible k-points. The sums over the Fermi surface are at 300 K, without spin–orbit coupling. The plasma frequency is Drude's, unscreened. All electrons are taken to have one mean free path λ, which isn't calculated. Correlations that make electrons heavier are left out."], "values": {"plasma_frequency_eV": 2.46, "rms_fermi_velocity_1e5_m_per_s": 3.43, "resistivity_times_mean_free_path_1e-16_ohm_m2": 29.7}, "structure": {"origin_choice": 2, "cell": {"a": 10.817}, "sites": [["Sc", "16c", 0, 0, 0], ["In", "8b", 0.375, 0.375, 0.375], ["S", "32e", 0.2396, 0.2396, 0.2396]], "relaxed_in": "r²SCAN", "starting_structure": "a calculated one from the Alexandria database"}, "ground_state": {"method": "r²SCAN", "program": "dft", "energy_above_hull_meV_per_atom": 59, "magnetic_order": "none"}, "run_times": {"this_property": ["r²SCAN single point with band energies, 2 runs (14 atoms, 5×5×5 k-mesh): 12 s (bands at 16 k-points) and 14 s (bands at 35 k-points) on 4 vCPUs (AMD EPYC).", "r²SCAN single point with band energies, 3 runs (14 atoms, 5×5×5 k-mesh): from 9 s (bands at 72 k-points) to 17 s (bands at 320 k-points) on 16 vCPUs (AMD EPYC), summing to 43 s.", "BoltzTraP2, band interpolation and Boltzmann transport, 3 runs (14 atoms, 4 bands): from 2 s (35 irreducible k-points) to 3 s (72 irreducible k-points) on 4 vCPUs (Intel Xeon), summing to 8 s.", "Together these used 14 vCPU-minutes."]}}